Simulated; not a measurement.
{"formula": "AgZrF5", "space_group": "Immm", "property": "Bader charges", "method": {"name": "r²SCAN, with Bader's analysis of the density", "program": "our DFT code", "known_error": "In our tests on over 100 crystals, our DFT code's and VASP's mean charges of an element differed by 0.01 e in the median, and by about 0.3 e at most, in perchlorates, where our DFT code's match a calculation with all the electrons."}, "notes": ["A Bader charge is not an oxidation state: in a salt it's usually smaller, and in an alloy it also counts how the atoms share the space.", "Our own script averages the atoms' charges, and gives any maximum of the density on a bond between two like atoms of a non-metal or metalloid to those atoms.", "The remaining notes are on the crystal's structure and ground state.", "r²SCAN puts Cu's and Ag's filled d levels too high, so such a compound's gap is typically 1 to 2 eV too narrow, and can close."], "structure": {"cell": {"a": 4.164, "b": 6.968, "c": 8.608}, "sites": [["Ag", "2a", 0, 0, 0], ["Zr", "2c", 0.5, 0.5, 0], ["F", "2d", 0.5, 0, 0.5], ["F", "4h", 0, 0.2859, 0.5], ["F", "4i", 0, 0, 0.2701]], "relaxed_in": "r²SCAN", "starting_structure": "a calculated one from the Alexandria database"}, "values": {"mean_charges_e": {"Ag": 0.84, "Zr": 2.88, "F": -0.75}, "mean_basin_volumes_Å3": {"Ag": 21.3, "Zr": 9.9, "F": 16.9}}, "ground_state": {"method": "r²SCAN", "program": "our DFT code", "energy_above_hull_meV_per_atom": 90, "magnetic_order": "none"}, "notes_on_the_results": {"notes": ["The basins leave out 7% of the cell, where the density is under 0.001 electrons per bohr³.", "The remaining notes are on the crystal's structure and ground state.", "The crystal's relaxation began in space group C2/c with 14 atoms in the primitive cell, and ended within 0.03 Å of the higher symmetry of space group Immm."]}, "run_times": {"this_property": ["Our DFT code, r²SCAN single point with Bader charges (7 atoms, 360 k-points): 8 s on 4 vCPUs (AMD EPYC)."]}}